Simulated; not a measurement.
{"formula": "TmPtP", "space_group": "P-6m2", "property": "surface energy and work function", "of": {"face": "(1 0 -1 1)", "terminations": ["Pt, with Tm at 0.43 Å beneath it as cut", "P, with Tm at 0.43 Å beneath it as cut"]}, "method": {"name": "r²SCAN on a slab", "program": "our DFT code", "known_error": "In our r²SCAN tests, work functions were 0.2 eV too low on average and up to 0.7 (37 faces of 16 crystals), and five elements' mean surface energies within 21% of measurement; compounds' are untested."}, "notes": ["The surface stress is rough: in our test on one face of a metal, it went from 0.8 to 1.9 N/m with the mesh and the thickness.", "The cut breaks 14.1 Tm–P (3.03 Å), 14.1 Tm–Pt (3.03 Å) and 4.7 Pt–P (2.35 Å) bonds per nm², for the two new faces together.", "The slab's two sides differ, so its energy and stress are their means, and any pair of numbers is in the order of the terminations.", "The slab is bare and stoichiometric. A learned potential (PET-OMat) chose its cut and starting positions, from which r²SCAN relaxed it, with its middle held. A reconstruction may have been missed, and no other thickness was tried.", "The values leave out spin–orbit coupling.", "The remaining notes are on the crystal's structure and ground state.", "Tm is calculated as trivalent, with its 4f electrons held in the core, so their moment and levels are left out. Its PAW file is pslibrary's, regenerated with an added f projector that was set by agreement with VASP.", "The ground state's values with spin–orbit coupling are our DFT code's without it, plus the changes that VASP finds in r²SCAN, since our DFT code can't add it with our PAW files that hold 4f electrons in the core."], "caution": "The crystal's structure or ground state is in some doubt; see the notes after the results.", "structure": {"cell": {"a": 4.078, "c": 3.818}, "sites": [["Tm", "1a", 0, 0, 0], ["Pt", "1d", "1/3", "2/3", 0.5], ["P", "1f", "2/3", "1/3", 0.5]], "relaxed_in": "r²SCAN", "starting_structure": "a calculated one from the Materials Project", "slab": {"atoms": 18, "thickness_A": 15.6, "surface_cell": {"a": 4.08, "b": 5.59, "gamma": 68.6}}}, "values": {"mean_surface_energy_J_per_m2": 1.25, "work_function_eV": [3.9, 4.06], "mean_tensile_surface_stress_averaged_over_directions_N_per_m": 0.6, "outer_atoms_move_out_from_slab_middle_A": [{"Pt": -0.28}, {"P": -0.14}]}, "ground_state": {"method": "r²SCAN", "program": "our DFT code", "energy_above_hull_meV_per_atom": 0, "magnetic_order_without_4f_moments": "none"}, "notes_on_the_results": {"notes": ["The remaining notes are on the crystal's structure and ground state.", "Only estimates put some other structures of this formula higher, so one may still be lower. They rest partly on a stored DFT result in VASP's r²SCAN, shifted by a fit to the scale of our DFT code's r²SCAN, and partly on a structure that a learned potential relaxed, and DFT didn't."]}, "run_times": {"this_property": ["The learned potential PET-OMat, first guess at the structure, which DFT may not use (3 atoms): 6 s on 4 vCPUs (AMD EPYC).", "The learned potential PET-OMat, screening and relaxations of candidate slabs, 3 runs (at most 112 atoms): from 19 s (1 face) to 80 s (12 faces) on 16 vCPUs (AMD EPYC), summing to 2.2 min.", "Our DFT code, r²SCAN relaxation in a fixed cell, 3 runs (cell with vacuum): from 41 s (24 atoms, 49 k-points, 5 steps) to 99 s (24 atoms, 54 k-points, 7 steps) on 16 vCPUs (Intel Xeon), summing to 3.2 min.", "Our DFT code, r²SCAN single point, 5 runs: from 16 s (6 atoms, 1,904 k-points) to 86 s (24 atoms, 100 k-points, cell with vacuum) on 16 vCPUs (Intel Xeon), summing to 4.6 min.", "Our DFT code, r²SCAN single point (3 atoms, 4,900 k-points): 2.9 min on 4 vCPUs (AMD EPYC).", "Together these used 2.9 vCPU-hours.", "These runs were for 3 cuts of its faces together."]}}